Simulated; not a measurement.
{"formula": "Cd5Se4S", "space_group": "P3m1", "property": "orbital make-up of the electronic states", "method": {"name": "r²SCAN+rVV10, with Löwdin's projections of the states", "program": "our DFT code", "known_error": "In our tests on 61 crystals, our DFT code and VASP agreed within 0.05 eV on a centre and 1 point on a share nine times in ten, but another choice of orbitals often changes a share by 10 to 60% of itself, and typically moves a centre by 0.1 eV, or by 0.3 for an early metal's d and 0.7 for a metal's p."}, "notes": ["Our DFT code projects the states on free atoms' orbitals, made orthogonal by Löwdin's method, and our own script averages over energy, so counts and shares are approximate.", "A shell's centre is the mean energy of the middle 80% of its filled states, over all its element's atoms, and its marks are the means around their 10% and 90% points. Its count includes its share of the bonds, so a formally empty shell has one too.", "In our tests against measurement (in arXiv:1505.05245 and arXiv:2007.11150), r²SCAN put the d states of Zn and Cd 1.6 to 3.2 eV too high.", "Energies are from the valence-band top, and states are counted down to −17 eV. A shell may have gaps between its marks, so its centre is a mean and needn't be a level. Weight in a distant band can pull a mark far out, and the centre too.", "The shares of the highest filled and the lowest empty state are means over any states that are degenerate with them. Those within 0.3 eV can differ, since a flatter band nearby can outweigh that state.", "These states are calculated without spin–orbit coupling, which would split Se 4p."], "caution": "Some of these results are doubtful; see the notes after them.", "structure": {"cell": {"a": 4.281, "c": 34.916}, "sites": [["Cd", "1a", 0, 0, 0], ["Cd", "1a", 0, 0, 0.1952], ["Cd", "1a", 0, 0, 0.3902], ["Cd", "1a", 0, 0, 0.5934], ["Cd", "1a", 0, 0, 0.7966], ["Cd", "1b", "1/3", "2/3", 0.0934], ["Cd", "1b", "1/3", "2/3", 0.2885], ["Cd", "1b", "1/3", "2/3", 0.4918], ["Cd", "1b", "1/3", "2/3", 0.695], ["Cd", "1b", "1/3", "2/3", 0.8983], ["Se", "1a", 0, 0, 0.1193], ["Se", "1a", 0, 0, 0.3145], ["Se", "1a", 0, 0, 0.5177], ["Se", "1a", 0, 0, 0.7209], ["Se", "1a", 0, 0, 0.9241], ["Se", "1b", "1/3", "2/3", 0.4161], ["Se", "1b", "1/3", "2/3", 0.6193], ["Se", "1b", "1/3", "2/3", 0.8225], ["S", "1b", "1/3", "2/3", 0.0207], ["S", "1b", "1/3", "2/3", 0.2159]], "relaxed_in": "r²SCAN+rVV10", "starting_structure": "a calculated one from the Alexandria database"}, "values": {"filled_shells": {"Cd 4d": {"electrons_per_atom": 10.0, "centre_eV": -7.89, "lower_mark_eV": -8.1, "upper_mark_eV": -7.5}, "Se 4p": {"electrons_per_atom": 5.2, "centre_eV": -2.04, "lower_mark_eV": -4.7, "upper_mark_eV": -0.7}, "S 3p": {"electrons_per_atom": 5.2, "centre_eV": -2.37, "lower_mark_eV": -5.0, "upper_mark_eV": -1.0}}, "shares_within_0.3_eV_of_the_valence_band_top_percent": {"Se 4p": 87, "Cd 4d": 6, "S 3p": 5, "the rest": 2}, "shares_within_0.3_eV_of_the_conduction_band_bottom_percent": {"Se 4p": 8, "S 3p": 2, "the rest": 89}, "shares_of_the_highest_filled_state_percent": {"Se 4p": 91, "Cd 4d": 6, "S 3p": 1, "the rest": 1}, "shares_of_the_lowest_empty_state_percent": {"the rest": 100}}, "ground_state": {"method": "r²SCAN+rVV10", "program": "our DFT code", "energy_above_hull_meV_per_atom": 5, "magnetic_order": "none"}, "notes_on_the_results": {"notes": ["The rest of the states lies in shells that aren't named, such as most elements' outer s, or in no orbital, as between the atoms. At the conduction-band bottom it is so large that the named shells are a poor description. Most metals' empty p shells aren't projected on, so their neighbours' counts and shares take in part of that weight.", "The remaining notes are on the crystal's structure and ground state.", "At its size, the gap in r²SCAN+rVV10 is typically 20 to 40% too narrow, by our tests, and can be under half the real one."]}, "run_times": {"this_property": ["Our DFT code, r²SCAN+rVV10 single point with density of states (20 atoms, 147 k-points, 675-point k-mesh for the density of states): 1.8 min on 16 vCPUs (AMD EPYC)."]}}